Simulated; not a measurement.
{"formula": "K2U2NpS6", "space_group": "C2/m", "property": "band gap", "method": {"name": "HSE06, without phonons or spin–orbit coupling", "program": "dft", "known_error": "We have no test on such magnets, and in our tests on four magnetic dioxides of actinides HSE06 missed the measured gap by 0.3 eV on average."}, "notes": ["The least direct gap is taken within one spin.", "HSE06 with spin–orbit coupling isn't set up here for magnets.", "Spin–orbit coupling, which is left out, splits a partly filled f shell, and may change this gap markedly.", "Coordinates of k are in the reciprocal axes of the conventional cell.", "The remaining notes are on the crystal's structure and ground state.", "A partly filled 5f shell has several states in r²SCAN, and a calculation can end in one that is up to 0.1 eV per atom above the lowest, with another gap and another ranking of the magnetic orders.", "The ground state's moments on uranium and neptunium are the spins alone, without the orbital moments that spin–orbit coupling brings. The real moments on uranium and neptunium, and their order, may be quite different, or they may vanish.", "r²SCAN puts the filled 5f levels of uranium and neptunium too high and the empty ones too low, which can close a gap, and then makes its magnetic order unreliable.", "r²SCAN+rVV10 can give a metal moments that are too large, or that the real one lacks, and can choose the wrong order."], "caution": "Some of these results are doubtful; see the notes after them.", "values": {"band_gap_eV": 0.42, "gap_type": "indirect", "valence_top_at": "zone-boundary point k = (0, 1, 0.5)", "conduction_bottom_at": "zone-boundary point k = (0.5, 0.5, 0)", "least_direct_gap_eV": 0.55, "least_direct_gap_at": "zone-boundary point k = (0.5, 0.5, 0)", "band_gap_with_spin_orbit_eV": null}, "structure": {"cell": {"a": 7.105, "b": 12.239, "c": 7.707, "beta": 107.79}, "sites": [["K", "4g", 0, 0.1665, 0], ["U", "4h", 0, 0.3348, 0.5], ["Np", "2c", 0, 0, 0.5], ["S", "4i", 0.2693, 0, 0.2997], ["S", "8j", 0.2313, 0.1706, 0.7003]], "relaxed_in": "r²SCAN+rVV10", "starting_structure": "a calculated one from the Alexandria database"}, "ground_state": {"method": "r²SCAN+rVV10", "program": "dft", "energy_above_hull_meV_per_atom": 25, "band_gap_eV": 0.0, "band_gap_with_spin_orbit_eV": 0.0, "magnetic_order": "ferromagnetic"}, "notes_on_the_results": {"notes": ["Both edges belong to the majority spin.", "HSE06's state is the lower of two that were found with the d or f orbitals filled differently, by 9 meV per atom.", "The remaining notes are on the crystal's structure and ground state.", "The ground state's bands, in r²SCAN+rVV10, touch or overlap only slightly, and that functional can close a real gap.", "Spin–orbit coupling takes the ground state's density of states at the Fermi level from 0.15 to 0.22 per eV per atom."]}, "run_times": {"this_property": ["HSE06 single point with band energies (11 atoms, 48 k-points, bands at 7 k-points, spin-polarised): 15 min on 16 vCPUs (Intel Xeon).", "HSE06 single point with band energies, 2 runs (11 atoms, 48 k-points, spin-polarised): 18 min (bands at 8 k-points) and 19 min (bands at 7 k-points) on 32 vCPUs (Intel Xeon).", "PBEsol+U single point, 2 runs (11 atoms, 8 k-points, spin-polarised): 29 to 90 s each on 4 vCPUs (Intel Xeon).", "PBEsol+U search for the lowest filling of the orbitals (11 atoms, 8 k-points, spin-polarised, light settings): 5.9 min on 4 vCPUs (Intel Xeon).", "Together these used 24 vCPU-hours."]}}